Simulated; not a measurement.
{"material": "amorphous Co₆₃B₂₇W₁₀", "nominal_atomic_percent": {"B": 27.0, "Co": 63.0, "W": 10.0}, "how_its_cells_were_made": "The learned potential PET-OMat-S 1.0 cooled 4 melts of about 100 atoms (starting temperature 3300 to 3900 K) at 92 to 110 K/ps, with its pressure corrected to DFT's, to 45% of their starting temperature, and then to 300 K in a few ps. VASP, in r²SCAN at one k-point, with collinear spin from a ferromagnetic start, then relaxed each glass's atoms and volume at 0 K. So fast a quench leaves more disorder than a real glass has, and the composition may really crystallise or unmix.", "cell": "Number 1 of 3. One cell's values scatter about the glass's.", "atoms_in_the_cell": {"B": 27, "Co": 63, "W": 10}, "structure": {"method": "A learned potential's quench, relaxed in r²SCAN by VASP.", "cubic_cell_side_angstrom": 9.944, "positions_angstrom": {"B": [[7.91, 2.28, 9.74], [4.64, 6.18, 0.54], [6.89, 1.67, 8.28], [6.64, 7.0, 6.87], [1.19, 0.88, 4.98], [8.5, 5.38, 9.1], [5.45, 5.95, 4.06], [0.22, 4.48, 9.36], [2.06, 6.88, 4.08], [7.47, 4.23, 6.29], [8.83, 9.06, 7.88], [7.78, 4.62, 2.14], [1.67, 8.24, 9.05], [7.07, 1.66, 3.97], [1.61, 1.04, 0.82], [0.98, 6.16, 6.92], [3.75, 2.81, 3.39], [3.74, 9.28, 5.52], [7.58, 9.32, 9.04], [8.18, 8.17, 1.89], [1.41, 7.25, 0.64], [2.96, 5.22, 7.65], [4.51, 8.12, 0.17], [2.85, 3.47, 8.26], [9.89, 9.44, 4.22], [4.89, 5.72, 2.29], [2.39, 1.95, 7.57]], "Co": [[6.53, 9.27, 2.77], [7.34, 0.5, 0.71], [3.87, 7.27, 4.56], [6.84, 5.3, 7.92], [6.61, 8.05, 0.56], [6.47, 5.26, 0.47], [8.6, 3.5, 7.99], [8.25, 7.94, 6.16], [0.52, 2.14, 6.69], [6.14, 7.91, 4.69], [3.05, 6.79, 9.41], [5.33, 7.03, 8.56], [2.21, 0.16, 6.69], [4.59, 4.6, 8.77], [5.98, 4.24, 2.97], [9.42, 1.74, 4.25], [9.61, 1.59, 0.98], [1.29, 5.15, 3.49], [8.67, 3.91, 0.51], [7.32, 5.9, 5.15], [3.73, 4.73, 3.86], [1.28, 0.29, 8.79], [1.74, 2.98, 4.39], [8.82, 0.05, 2.54], [3.52, 9.13, 8.6], [5.62, 0.39, 4.93], [1.23, 0.44, 2.82], [7.13, 9.8, 7.11], [3.44, 3.41, 6.34], [7.6, 2.42, 2.1], [4.71, 7.69, 2.12], [5.64, 9.81, 8.96], [6.82, 6.58, 2.64], [0.29, 6.86, 5.15], [2.52, 9.01, 0.92], [0.93, 2.57, 9.22], [1.82, 8.83, 4.75], [0.59, 5.41, 1.31], [8.98, 5.67, 3.34], [5.49, 1.71, 2.66], [2.28, 4.61, 9.75], [7.84, 9.83, 4.75], [7.72, 3.61, 4.25], [9.67, 0.04, 6.22], [3.27, 1.26, 4.77], [8.89, 1.04, 8.5], [7.95, 7.37, 8.6], [8.99, 5.84, 7.09], [5.33, 2.85, 4.9], [1.11, 4.32, 7.56], [2.84, 6.23, 1.95], [5.83, 2.31, 9.87], [2.32, 5.41, 5.62], [8.58, 6.46, 0.91], [5.88, 3.27, 7.29], [5.16, 8.5, 6.69], [0.53, 6.41, 9.0], [4.9, 9.91, 1.14], [3.25, 1.27, 2.15], [4.04, 9.43, 3.41], [8.39, 7.84, 3.85], [0.5, 8.1, 7.36], [9.6, 3.52, 2.75]], "W": [[4.66, 1.16, 7.09], [1.83, 3.21, 1.82], [0.57, 7.76, 2.63], [4.29, 3.81, 1.26], [3.43, 1.69, 9.59], [7.75, 1.99, 6.15], [2.87, 7.49, 6.89], [4.88, 5.6, 6.24], [9.6, 8.84, 0.18], [9.72, 4.24, 5.43]]}}, "density": {"method": "The volume that VASP's r²SCAN gave after the learned potential's quench.", "known_error": "Against 31 measured amorphous metals it was 3% high on average, and its root-mean-square error in a change was 9%.", "g_per_cm3": 9.87}}